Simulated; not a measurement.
{"formula": "RbKFe2Se4", "space_group": "C2", "property": "effective masses", "method": {"name": "r²SCAN+rVV10 without spin–orbit coupling or phonons, as the bare bands' conductivity masses, averaged over each edge's carriers at 300 K", "program": "The DFT code and BoltzTraP2 26.3.1"}, "notes": ["A carrier's mass is the harmonic mean over directions.", "The distance to the next band is the least at one k-point, among the states within 0.1 eV of the edge.", "A density-of-states mass is that of one band with both spins which would hold as many carriers.", "The moments are held in their order, which a real crystal may have lost at 300 K. Another order, even of nearly the same energy, can halve or double a heavy mass.", "Coordinates of k are in the reciprocal axes of the conventional cell.", "The remaining notes are on the crystal's structure and ground state.", "Without a U, the gap in r²SCAN+rVV10 of a compound with moments on an open d shell can be several times too narrow.", "r²SCAN+rVV10 can choose the wrong magnetic order, or give one to a crystal that really has none."], "caution": "Some of these results are doubtful; see the notes after them.", "values": {"electron_mass_mₑ": 4.5, "electron_masses_by_direction_mₑ": {"at 3° from c": 2.2, "at 3° from the normal to the bc plane": 8.9, "along b": 10}, "electron_density_of_states_mass_mₑ": 4.4, "effective_density_of_conduction_states_at_300_K_per_cm3": 2.3e+20, "conduction_bottom_at": "zone-boundary point k = (0, 1, 0)", "distance_to_the_next_conduction_band_of_its_spin_eV": 0.03, "distance_to_the_conduction_bottom_of_the_other_spin_eV": 0.0, "hole_mass_mₑ": 1.1, "hole_masses_by_direction_mₑ": {"at 13° from c": 0.64, "along b": 1.1, "at 13° from the normal to the bc plane": 4.8}, "hole_density_of_states_mass_mₑ": 1.5, "effective_density_of_valence_states_at_300_K_per_cm3": 4.8e+19, "valence_top_at": "near k = (0.07, 0, −0.48)", "distance_to_the_next_valence_band_of_its_spin_eV": 0.26, "distance_to_the_valence_top_of_the_other_spin_eV": 0.02}, "structure": {"cell": {"a": 7.307, "b": 11.813, "c": 5.662, "beta": 113.3}, "sites": [["Rb", "2a", 0, 0, 0], ["K", "2b", 0, 0.7214, 0.5], ["Fe", "2a", 0, 0.3612, 0], ["Fe", "2b", 0, 0.3552, 0.5], ["Se", "4c", 0.1968, 0.4717, 0.3551], ["Se", "4c", 0.2017, 0.2467, 0.8576]], "relaxed_in": "r²SCAN+rVV10", "starting_structure": "a calculated one from the Open Quantum Materials Database"}, "ground_state": {"method": "r²SCAN+rVV10", "program": "dft", "energy_above_hull_meV_per_atom": 2, "magnetic_order": "ferrimagnetic"}, "notes_on_the_results": {"notes": ["HSE06 puts the conduction bottom at zone-boundary point k = (0.5, 0.5, 0), so the electrons' masses may differ from these.", "HSE06 puts the valence top at zone-boundary point k = (0, 0, 0.5), so the holes' masses may differ from these.", "The gap of these bands, 1.07 eV, is well under HSE06's, 2.00, but HSE06 can overstate the gaps of such compounds, so either may be the nearer.", "The remaining notes are on the crystal's structure and ground state.", "Its opposed Fe moments are equal, as in an antiferromagnet, and it counts as ferrimagnetic only because no symmetry relates their sites."], "on_the_method": {"known_error": "We have no test on magnets or on bands as narrow as its electrons', whose masses depend strongly on the functional, and whose real carriers often hop as small polarons."}}, "run_times": {"this_property": ["r²SCAN+rVV10 single point with band energies, 6 runs (8 atoms, 200 k-points, spin-polarised): from 9 s (bands at 1 k-point) to 88 s (bands at 320 k-points) on 16 vCPUs, summing to 4.2 min.", "BoltzTraP2, band interpolation and Boltzmann transport (8 atoms, 12 bands, 578 irreducible k-points): 9 s on 4 vCPUs (AMD EPYC).", "Together these used 67 vCPU-minutes."]}}